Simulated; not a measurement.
{"formula": "La10Sn3Te3", "space_group": "P-62m", "property": "magnetic ground state among collinear orders", "method": {"name": "r²SCAN", "program": "dft", "known_error": "On metals with no moment on V to Ni or in an f shell in our tests, it told rightly whether a magnet has a net moment or is an antiferromagnet in 4 of 7, gave moments to 7 of 18 that have no magnetic order, and made weak magnets' moments several times too large. Its competing phases and elements may have used any of our builds. Put on one zero, their energies agreed within 0.13 meV per atom in nine of ten, but about one magnetic run in fifty ended in another state."}, "notes": ["The moments are spins alone, and a site's is that within a sphere whose radius is about 0.4 of its atom's shortest bond.", "A label such as La1 counts that element's sites, in the structure's order.", "The values with spin–orbit coupling rest on a further run, with no atom moved and the spins started along c. All the others leave it out.", "The polarisation is averaged over about 0.1 eV."], "caution": "Some of these results are doubtful; see the notes after them.", "structure": {"cell": {"a": 9.608, "c": 6.684}, "sites": [["La", "3f", 0.2539, 0, 0], ["La", "3g", 0.7466, 0, 0.5], ["La", "4h", "1/3", "2/3", 0.2502], ["Sn", "3f", 0.6159, 0, 0], ["Te", "3g", 0.3827, 0, 0.5]], "relaxed_in": "r²SCAN", "starting_structure": "a calculated one from the Alexandria database"}, "values": {"magnetic_order": "ferromagnetic", "kind_of_order_is_decided_in_this_method": true, "net_moment_μB_per_formula_unit": 3.22, "magnetisation_T": 0.07, "site_moments_μB": {"La1": 0.12, "La2": 0.05, "La3": 0.29, "Sn": -0.05}, "spin_polarisation_at_fermi_level_percent": 9, "with_spin_orbit": {"sizes_of_spin_moments_μB": {"La": {"from": 0.06, "to": 0.29}}, "net_spin_moment_μB_per_formula_unit": 3.42}, "without_it_on_the_same_k_points": {"sizes_of_spin_moments_μB": {"La": {"from": 0.06, "to": 0.3}}, "net_spin_moment_μB_per_formula_unit": 3.42}, "list_of_orders": [{"order": "parallel spins", "energy_meV_per_magnetic_atom": 0}, {"order": "spins opposed in 1/3 of the La3–La3 pairs at 5.55 Å and 1/3 of the bridged La3–La3 pairs at 6.47 Å", "energy_meV_per_magnetic_atom": 3.1}, {"order": "spins opposed in 2/3 of the La3–La3 pairs at 5.55 Å and 2/3 of the bridged La3–La3 pairs at 6.47 Å", "energy_meV_per_magnetic_atom": 9.0}, {"order": "spins opposed in all of the La3–La3 pairs at 5.55 Å and all of the bridged La3–La3 pairs at 6.47 Å (0.2 μB on La)", "energy_meV_per_magnetic_atom": 11.4}]}, "ground_state": {"method": "r²SCAN", "program": "dft", "energy_above_hull_meV_per_atom": 23}, "notes_on_the_results": {"notes": ["By their coarse meshes of k-points, the list's energies can be several meV off.", "The pairs that Te bridges at over 140° are La–Te–La at 6.47 Å (142°). DFT often gives a metal weak moments that the real one lacks, so this one's may not be real.", "This is the lowest state found from 17 collinear starts. The list's distances and energies, per magnetic atom, are from rougher runs with fewer k-points, on the structure relaxed from parallel spins. With the full k-points, and relaxed only where that promised a gain, the best other state lies 5.0 meV per magnetic atom higher. The list leaves out the state without moments, which lies at +22. The atoms that count as magnetic here are 2/5 of the La."]}}